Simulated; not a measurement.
{"formula": "ZrCu7In5", "space_group": "Imm2", "property": "optical response and colour of a metal", "method": {"name": "r²SCAN", "program": "dft", "known_error": "In our tests on 21 metals, its reflectance near 633 nm missed the measured one by 4 percentage points in the median, but by 19 to 28 in copper, TiN and AuAl₂, and in an earlier test by 38 in VN."}, "notes": ["The spectrum is that of independent particles, without local fields or spin–orbit coupling. The free electrons' damping isn't calculated, but taken as 0.1 eV. The transitions between bands are smeared by 0.1 eV, and their lifetimes, which would smooth peaks and dips, are left out.", "A reflectance is a flat surface's at normal incidence, and the colour is that of its mirror reflection in daylight. They and ε are means over polarisations. The film is free-standing and has that mean ε, and the sunlight is AM1.5G. The sphere is far smaller than the wavelength, and a value for a range is a mean over photon energy. The dip is the lowest clear local minimum from 390 to 750 nm, and its place is only rough.", "r²SCAN puts the filled d bands of Cu too high, so any transitions from them begin too low, in a true metal by some tenths of an eV.", "The lowest plasmon is taken as the first energy at which ε₁ rises through zero with an ε₂ under 2, or under 5 if that zero is sharp. The strongest peak of energy loss can lie far higher. Over 8 eV ε₁ often grazes zero, so the plasmon can be many eV wide, and another zero could have counted. Its energy hasn't been tested against measurement."], "values": {"unscreened_plasma_energy_of_free_electrons_eV": 4.42, "least_unscreened_plasma_energy_over_polarisations_eV": 4.0, "polarisation_of_plasmon_and_onset": "along a", "lowest_plasmon_eV": 12.7, "interband_onset_eV": null, "reflectance_percent": {"450 nm": 58, "550 nm": 54, "633 nm": 58, "650 nm": 59}, "permittivity_at_633_nm": {"ε1": -3.3, "ε2": 19}, "dip_in_reflectance": {"wavelength_nm": 510, "reflectance_percent": 52}, "interband_ε2": {"0.5 eV": 100, "0.75 eV": 67, "1 eV": 35, "1.25 eV": 29, "1.5 eV": 26, "2 eV": 19, "3 eV": 21, "5 eV": 6.6}, "plasmonic_quality_−ε1/ε2_at_633_nm": 0.17, "colour_CIELAB": {"L*": 79, "a*": 4, "b*": -2, "C*": 5}, "sunlight_absorbed_by_an_opaque_piece_percent": 36, "daylight_through_a_10_nm_film_percent": 23, "width_of_hyperbolic_range_eV": 0.0, "absorption_of_a_small_sphere_in_water_um2_per_um3": {"400 to 700 nm": 13, "700 to 1350 nm": 4.6}, "mean_interband_ε2_from_800_to_2500_nm": 47}, "structure": {"cell": {"a": 5.204, "b": 8.947, "c": 9.016}, "sites": [["Zr", "2a", 0, 0, 0], ["Cu", "2b", 0, 0.5, 0.3321], ["Cu", "4d", 0, 0.272, 0.5057], ["Cu", "8e", 0.2501, 0.2422, 0.7665], ["In", "2a", 0, 0, 0.3473], ["In", "2a", 0, 0, 0.6718], ["In", "2b", 0, 0.5, 0.6833], ["In", "4d", 0, 0.3358, 0.0172]], "relaxed_in": "r²SCAN", "starting_structure": "a guess, made by putting other elements into another crystal's structure, and relaxing or resizing it with learned potentials"}, "ground_state": {"method": "r²SCAN", "program": "dft", "energy_above_hull_meV_per_atom": 22, "magnetic_order": "none"}, "notes_on_the_results": {"notes": ["The free electrons' plasma energy is 4.42 eV (5.1 along a, 4.0 along b and 4.1 along c). The plasmon is given for light polarised along a, where the crystal conducts best. With the transitions between bands, the lowest plasmon lies at 12.70 eV, where that polarisation's ε₁ rises through zero and ε₂, with the free electrons' part, is 0.79.", "Up to 8 eV, the mean ε₂ of the transitions between bands has a local peak of 23 at 2.7 eV. For light polarised along a, the ε₂ of the transitions between bands is already over 1 at 0.3 eV, the lowest energy that is looked at, so no onset is given. A clear window, in which it stays under 1 just above the plasmon, is looked for only where the plasmon lies under 5 eV.", "At 633 nm, by axis, ε is −8.8 + 14i along a, 4.0 + 19i along b and −5.2 + 25i along c. Depending on the polarisation, it reflects 63% along a, 50% along b and 61% along c, a contrast of 14 points by the unrounded values.", "The absorption of a small sphere of it in water has no strong, clear peak between 0.5 and 5 eV, but rises to 78 μm² per μm³ by 5 eV. The sphere's plasmon needs ε₁ near −3.5 and a small ε₂.", "From 1.77 eV to 2.65 eV, ε₁ is negative for one polarisation and positive for another, and that is the widest of several such stretches. But to count as hyperbolic it has to be larger in size than ε₂ in both, and no such range is 0.05 eV wide. Within that stretch it comes nearest at 2.18 eV, where ε is −4.4 + 14i along a, 6.5 + 20i along b and −4.0 + 21i along c."]}, "run_times": {"this_property": ["r²SCAN single point with independent-particle optics (13 atoms, 320 k-points, 80-point k-mesh for the optics, 176 bands, k·p interpolation between the k-points): 1.9 min on 4 vCPUs (AMD EPYC)."]}}